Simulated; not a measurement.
{"material": "amorphous SiO₂/largely crystalline HfO₂ with an oxide layer of 75% Lu and 25% Al", "family": "dipole layers between amorphous silica and largely crystalline hafnia", "design": {"dopant": "Al", "codopant": "Lu", "share": 75}, "added_cations_1e14_per_cm2": {"Al": 1.81, "Lu": 5.44}, "method": "Learned potentials made this structure. NEP89 quenched the two films, and PET-MAD relaxed them, and then, with every mass set to 25 u, melted the middle of the stack at 5000 K, held it at 3200 K for 4.5 ps, cooled it to 1400 K in 9 ps and then to 100 K, and relaxed it. r²SCAN at 500 eV (PAW, Γ point, dipole correction) then relaxed it for up to 12 steps, towards 0.12 eV/Å. Atoms tagged 0 stayed where the potentials put them, and those tagged 2 moved as one body. The undoped stacks' and crystalline oxides' values were calculated beforehand in the DFT code, with the same PAW files. A threshold shift is the vacuum step of a blank, which is the same stack with a layer of HfO₂, less this stack's.", "check_against_measurements": "This method missed its check: for six elements, differences between mean shifts were 0.32 V off, where 0.25 was allowed and predicting no change gives 0.44. That supports a large change's direction, and not its size. The other quantities are unchecked. Measured with Al alone, in other stacks: +40 mV for each 10¹⁴/cm² (Suarez-Segovia et al., IEEE Electron Device Letters), and +0.12 V for 0.56 nm of its oxide (Zheng et al., IEEE Transactions on Electron Devices, 2022). No measured shift was compared for Lu.", "limits": "There is no silicon channel, gate metal or fixed charge, and the layer was put at the interface by hand. The potentials have no explicit long-range electrostatics. PET-MAD's energies favour large dipoles more than r²SCAN's do, so it probably exaggerates differences between layers. The slab's free faces can set its gap. The melt's height is fixed by an assumed volume for each oxide, which the added thickness mostly repeats.", "note": "This is one small glass. Its step scatters from glass to glass by 0.6 to 1.2 V, depending on the layer, so only the mean of many is a prediction. A state's shares are as the DFT code divides it among the atoms, and another division would give other shares.", "zero_of_the_shifts": "The blank only adds HfO₂ to HfO₂, which should shift nothing, yet its vacuum step lies 0.26 ± 0.05 V from that of the stack with no layer, for an unknown cause. So the zero of these shifts is unsure by about that much, and those from the blank were mostly more negative than the measured ones. This layer's mean shift is negative from the blank and positive from the stack with no layer, so the calculation doesn't show which way it moves a threshold.", "threshold_shift_of_all_cells_V": {"mean": -0.116, "standard_error": 0.075, "cells": 128, "mean_from_the_stack_with_no_layer": 0.149}, "r2SCAN": {"vacuum_step_hafnia_less_silica_eV": -1.234, "slab_gap_eV": 4.082, "highest_filled_state_shares": {"Si": 0.0, "O": 0.92, "Hf": 0.05, "Lu": 0.02, "Al": 0.0}, "lowest_empty_state_shares": {"Si": 0.0, "O": 0.4, "Hf": 0.59, "Lu": 0.02, "Al": 0.0}, "threshold_shift_V": -0.788, "largest_force_left_eV_per_angstrom": 0.155, "dopants": {"Al": {"effective_coordination_number": 3.95, "oxygen_bond_angstrom": 1.754, "share_of_its_oxygens_on_Si": 0.88, "share_of_its_oxygens_on_Hf": 0.0}, "Lu": {"effective_coordination_number": 5.81, "oxygen_bond_angstrom": 2.242, "share_of_its_oxygens_on_Si": 0.39, "share_of_its_oxygens_on_Hf": 0.61}}, "Si_O_Si_bridges": 40, "oxygens_on_one_Si": 16, "O_O_bonds": 0}, "structure_from_the_learned_potentials": {"cell_angstrom": [10.5, 10.5, 29.0], "elements": "Si O Si O Si O Si Si O O O Si O Si O O O Si O O O O Si O Si O O O O Si O O O O O O Si Si Si Si Si O O O O O Si O O O O O O O O O Si O O O Si Si O O O Si O Si O O Si Si O O Hf Hf O O Hf O Hf O O O O Hf Hf O Hf O Hf O O Hf O O O O O Hf O Hf O O O O Hf O O O O Hf O O Hf O O Hf Hf O O Hf O Hf Hf O Hf O O O Hf O O O Hf O O O O O O Hf Hf O Lu Al O O O O Lu Lu O Lu O O Lu O O O Lu O O Al", "tags": "01010000111111011111110110011001001011101000011110000010000101001101001012122112212112211222111221112121111122121111221112221212122122122212122211111111111111111111", "positions_angstrom": [[3.743, 9.258, 7.313], [5.198, 4.347, 10.742], [0.996, 9.025, 6.472], [3.924, 1.944, 10.922], [5.669, 6.847, 7.479], [3.729, 0.395, 7.527], [1.188, 6.043, 6.152], [9.689, 3.949, 5.921], [7.278, 0.435, 14.739], [7.404, 7.611, 14.816], [0.371, 3.247, 16.42], [8.725, 1.467, 9.345], [6.662, 5.231, 15.371], [1.458, 4.027, 10.917], [6.398, 7.084, 8.904], [1.707, 7.241, 14.281], [5.792, 6.001, 13.004], [1.108, 8.313, 15.372], [0.289, 4.597, 9.949], [9.378, 0.568, 10.543], [9.645, 3.702, 12.23], [0.819, 8.566, 10.54], [3.985, 4.706, 6.274], [8.026, 1.515, 12.413], [3.437, 2.628, 15.279], [5.349, 4.508, 5.348], [6.988, 3.467, 7.182], [8.365, 2.876, 10.111], [3.252, 4.193, 15.614], [10.188, 5.199, 8.587], [9.614, 4.097, 7.548], [2.509, 0.262, 12.387], [8.946, 6.193, 8.871], [3.477, 3.138, 6.512], [1.528, 4.794, 12.381], [4.702, 2.614, 8.594], [6.23, 5.041, 11.783], [9.88, 8.256, 11.308], [4.198, 3.278, 10.016], [4.295, 1.884, 7.209], [8.332, 3.048, 11.721], [2.595, 9.152, 6.164], [4.532, 5.652, 7.524], [8.241, 4.316, 5.216], [0.747, 9.041, 8.082], [2.81, 4.132, 9.981], [6.156, 6.565, 14.549], [8.524, 8.136, 10.382], [10.15, 6.946, 12.147], [8.18, 1.117, 6.177], [0.695, 7.567, 5.805], [9.844, 1.242, 8.187], [0.072, 10.287, 5.984], [0.232, 5.026, 5.335], [2.1, 0.222, 9.819], [2.716, 5.594, 5.749], [6.854, 4.629, 6.03], [5.634, 1.477, 6.397], [7.288, 1.22, 8.588], [6.961, 3.682, 12.418], [9.772, 1.103, 6.535], [9.339, 0.498, 12.181], [5.046, 8.304, 6.977], [3.22, 8.6, 8.706], [7.363, 5.808, 10.941], [7.774, 6.833, 9.756], [6.85, 6.189, 6.54], [1.747, 9.204, 9.348], [0.929, 5.877, 7.763], [10.278, 2.436, 5.737], [2.488, 1.178, 11.078], [7.044, 1.832, 7.092], [6.803, 10.029, 17.549], [3.078, 2.976, 21.772], [6.762, 2.182, 14.27], [1.829, 6.468, 23.358], [5.932, 4.722, 23.782], [1.938, 5.07, 18.849], [3.012, 9.832, 19.583], [0.683, 4.718, 23.784], [1.83, 2.97, 23.358], [3.944, 1.229, 19.962], [8.327, 2.969, 21.772], [9.6, 4.669, 20.07], [9.262, 1.093, 20.277], [9.741, 8.218, 22.254], [7.079, 2.97, 23.359], [10.314, 5.401, 14.553], [3.255, 3.146, 19.542], [0.685, 8.218, 23.778], [4.492, 8.222, 22.254], [5.606, 9.972, 21.968], [7.103, 4.668, 19.458], [5.405, 1.171, 17.892], [1.446, 10.273, 18.297], [0.685, 1.22, 23.781], [8.326, 6.473, 21.771], [9.251, 9.532, 17.996], [10.455, 1.102, 13.191], [8.274, 6.499, 19.501], [3.126, 4.724, 23.73], [0.101, 4.321, 18.267], [0.355, 6.466, 21.968], [4.787, 3.13, 18.26], [4.324, 8.225, 20.059], [1.796, 7.797, 16.786], [8.134, 10.015, 19.57], [9.617, 8.171, 20.085], [0.357, 2.97, 21.968], [3.076, 9.969, 21.77], [6.697, 2.368, 16.568], [9.742, 4.718, 22.255], [4.206, 4.802, 20.22], [8.577, 3.036, 14.64], [1.29, 1.36, 17.001], [9.972, 6.433, 18.066], [8.376, 1.224, 23.73], [1.828, 9.968, 23.355], [0.307, 8.321, 18.318], [3.38, 1.613, 16.599], [4.292, 9.948, 18.068], [9.742, 1.221, 22.254], [5.934, 1.22, 23.783], [7.078, 6.471, 23.357], [8.791, 2.476, 16.523], [3.127, 8.22, 23.728], [3.19, 6.459, 19.61], [3.126, 1.222, 23.723], [7.252, 6.729, 17.705], [8.373, 4.721, 23.727], [4.492, 4.722, 22.255], [1.558, 2.571, 18.62], [8.377, 8.221, 23.73], [8.326, 9.972, 21.773], [8.078, 2.892, 19.813], [5.606, 2.971, 21.97], [3.077, 6.471, 21.771], [5.935, 8.223, 23.781], [6.81, 1.333, 19.388], [0.353, 9.969, 21.968], [7.086, 8.24, 19.774], [4.494, 1.22, 22.252], [7.08, 9.971, 23.359], [5.606, 6.472, 21.967], [6.212, 4.727, 17.469], [0.698, 6.159, 13.23], [1.514, 9.85, 15.049], [2.0, 2.052, 14.587], [4.766, 2.344, 14.412], [1.387, 2.404, 11.202], [8.779, 6.192, 15.858], [0.163, 3.369, 14.024], [8.625, 4.462, 17.117], [8.302, 9.582, 15.95], [10.02, 8.183, 15.746], [4.805, 7.176, 15.171], [5.677, 8.211, 18.182], [9.929, 0.823, 16.235], [4.338, 6.399, 17.891], [1.849, 8.055, 19.603], [3.179, 6.26, 15.967], [9.453, 9.41, 12.422], [9.441, 2.591, 18.441], [1.538, 0.515, 13.76]]}, "structure_after_r2SCAN": {"cell_angstrom": [10.5, 10.5, 29.0], "elements": "Si O Si O Si O Si Si O O O Si O Si O O O Si O O O O Si O Si O O O O Si O O O O O O Si Si Si Si Si O O O O O Si O O O O O O O O O Si O O O Si Si O O O Si O Si O O Si Si O O Hf Hf O O Hf O Hf O O O O Hf Hf O Hf O Hf O O Hf O O O O O Hf O Hf O O O O Hf O O O O Hf O O Hf O O Hf Hf O O Hf O Hf Hf O Hf O O O Hf O O O Hf O O O O O O Hf Hf O Lu Al O O O O Lu Lu O Lu O O Lu O O O Lu O O Al", "tags": "01010000111111011111110110011001001011101000011110000010000101001101001012122112212112211222111221112121111122121111221112221212122122122212122211111111111111111111", "positions_angstrom": [[3.743, 9.258, 7.313], [5.157, 4.226, 10.748], [0.996, 9.025, 6.472], [3.893, 1.834, 10.887], [5.669, 6.847, 7.479], [3.729, 0.395, 7.527], [1.188, 6.043, 6.152], [9.689, 3.949, 5.921], [7.648, 0.386, 14.779], [7.494, 7.128, 14.744], [0.366, 2.614, 16.214], [8.729, 1.397, 9.343], [6.631, 4.694, 15.155], [1.439, 3.897, 10.851], [6.398, 7.084, 8.904], [1.86, 6.958, 14.098], [5.723, 5.816, 12.96], [1.212, 7.92, 15.251], [0.273, 4.546, 9.932], [9.334, 0.409, 10.497], [9.7, 3.589, 12.232], [0.81, 8.462, 10.527], [3.985, 4.706, 6.274], [8.048, 1.386, 12.365], [3.532, 2.122, 15.138], [5.349, 4.508, 5.348], [6.988, 3.467, 7.182], [8.429, 2.802, 10.118], [3.386, 3.676, 15.54], [10.188, 5.199, 8.587], [9.614, 4.097, 7.548], [2.511, 0.035, 12.248], [8.946, 6.193, 8.871], [3.477, 3.138, 6.512], [1.615, 4.62, 12.305], [4.702, 2.614, 8.594], [6.226, 4.896, 11.738], [9.891, 8.102, 11.32], [4.161, 3.183, 10.012], [4.295, 1.884, 7.209], [8.386, 2.94, 11.723], [2.595, 9.152, 6.164], [4.532, 5.652, 7.524], [8.241, 4.316, 5.216], [0.747, 9.041, 8.082], [2.77, 4.006, 9.899], [6.194, 6.154, 14.523], [8.5, 8.039, 10.446], [10.181, 6.782, 12.144], [8.18, 1.117, 6.177], [0.695, 7.567, 5.805], [9.844, 1.242, 8.187], [0.072, 10.287, 5.984], [0.232, 5.026, 5.335], [2.034, 0.182, 9.741], [2.716, 5.594, 5.749], [6.854, 4.629, 6.03], [5.634, 1.477, 6.397], [7.288, 1.22, 8.588], [6.999, 3.567, 12.374], [9.772, 1.103, 6.535], [9.332, 0.334, 12.133], [5.046, 8.304, 6.977], [3.22, 8.6, 8.706], [7.328, 5.695, 10.892], [7.752, 6.772, 9.762], [6.85, 6.189, 6.54], [1.734, 9.144, 9.346], [0.929, 5.877, 7.763], [10.278, 2.436, 5.737], [2.463, 1.064, 11.026], [7.044, 1.832, 7.092], [6.698, 9.45, 17.17], [3.018, 2.289, 21.546], [6.81, 2.052, 14.204], [1.77, 5.781, 23.132], [5.873, 4.036, 23.556], [1.89, 4.416, 18.647], [2.974, 9.154, 19.372], [0.623, 4.032, 23.559], [1.77, 2.283, 23.132], [3.882, 0.552, 19.752], [8.268, 2.283, 21.547], [9.554, 3.985, 19.853], [9.215, 0.425, 20.055], [9.682, 7.531, 22.028], [7.02, 2.284, 23.133], [10.55, 5.09, 14.555], [3.202, 2.489, 19.346], [0.626, 7.532, 23.553], [4.432, 7.535, 22.028], [5.547, 9.285, 21.743], [7.057, 4.017, 19.256], [5.332, 0.523, 17.65], [1.41, 9.642, 18.091], [0.625, 0.534, 23.555], [8.267, 5.787, 21.546], [9.14, 8.905, 17.798], [10.502, 0.888, 13.107], [8.226, 5.858, 19.274], [3.066, 4.037, 23.504], [0.048, 3.657, 18.065], [0.296, 5.78, 21.743], [4.755, 2.472, 18.118], [4.275, 7.555, 19.825], [1.872, 7.301, 16.627], [8.049, 9.382, 19.387], [9.562, 7.512, 19.867], [0.298, 2.284, 21.742], [3.016, 9.283, 21.545], [6.658, 2.025, 16.403], [9.683, 4.032, 22.029], [4.151, 4.142, 20.01], [8.664, 2.861, 14.552], [1.322, 0.711, 16.778], [9.971, 5.836, 17.835], [8.317, 0.537, 23.504], [1.769, 9.282, 23.13], [0.253, 7.735, 18.113], [3.503, 1.006, 16.371], [4.238, 9.303, 17.849], [9.683, 0.534, 22.029], [5.874, 0.534, 23.558], [7.018, 5.784, 23.131], [8.819, 1.822, 16.257], [3.067, 7.534, 23.503], [3.129, 5.793, 19.409], [3.066, 0.536, 23.498], [7.231, 6.064, 17.491], [8.314, 4.035, 23.501], [4.432, 4.035, 22.029], [1.53, 1.916, 18.392], [8.318, 7.534, 23.504], [8.266, 9.285, 21.547], [8.022, 2.226, 19.575], [5.546, 2.284, 21.744], [3.017, 5.784, 21.546], [5.875, 7.537, 23.555], [6.762, 0.646, 19.16], [0.294, 9.283, 21.743], [7.019, 7.6, 19.506], [4.434, 0.534, 22.027], [7.02, 9.284, 23.134], [5.546, 5.786, 21.741], [6.129, 4.079, 17.3], [0.75, 5.912, 13.157], [1.604, 9.483, 14.943], [2.081, 1.65, 14.46], [4.817, 1.9, 14.19], [1.355, 2.279, 11.157], [8.83, 5.604, 15.778], [0.292, 3.068, 13.971], [8.684, 3.856, 16.981], [8.333, 9.09, 15.729], [10.129, 7.748, 15.608], [4.937, 6.796, 15.312], [5.629, 7.564, 17.851], [10.003, 0.186, 16.063], [4.303, 5.723, 17.709], [1.788, 7.4, 19.392], [3.207, 5.758, 15.807], [9.445, 9.252, 12.431], [9.369, 1.898, 18.193], [1.55, 0.16, 13.639]]}, "run_times": ["melt and quench of 2 cells with the learned potential PET-MAD, 64 runs (164 atoms): 2,341 to 5,345 s each on 4 vCPUs (AMD EPYC, Intel Xeon).", "r²SCAN relaxation, 128 runs (164 atoms): 129 to 1,800 s each on 16 vCPUs (AMD EPYC, Intel Xeon).", "HSE06 single point, 4 runs (164 atoms): 453 to 1,175 s each on 16 vCPUs (AMD EPYC, Intel Xeon)."]}